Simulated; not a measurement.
{"formula": "MnV3(PO4)4", "space_group": "Pm", "property": "infrared spectrum", "method": {"name": "PBEsol+U (U = 3.9 eV on Mn and 2.4 eV on V), from the harmonic vibrations at Γ and the Born charges", "program": "dft", "known_error": "In our tests of r²SCAN on 200 measured infrared and Raman lines of 41 crystals, half of the frequencies were within 1.6% and nine in ten within 7%, soft ones worst, but no intensity was compared with a measurement; none of those tests was on a magnet or was in PBEsol+U."}, "notes": ["By symmetry, the optical modes are 42A′ + 27A″, seen in both Raman and infrared spectra.", "Only a few kinds of bond are examined in naming a mode's motion, so it may also stretch others.", "The lines are at their harmonic, transverse frequencies. Stability away from Γ wasn't calculated. Intensities are areas, averaged over directions and for a mole of the formula as it's written. A relative one has the largest as 100. Brackets give the direction of the field that is absorbed. Only the main shares of the kinetic energy are given.", "The remaining notes are on the crystal's structure and ground state.", "In our tests on oxides, the gap in r²SCAN with a U missed measured ones by 0.5 eV on average, and was about as often too wide as too narrow.", "r²SCAN+U can choose the wrong magnetic order, or give one to a crystal that really has none."], "caution": "Some of these results are doubtful; see the notes after them.", "structure": {"cell": {"a": 4.837, "b": 5.797, "c": 9.898, "beta": 90.77}, "sites": [["Mn", "1a", 0.0215, 0, -0.0006], ["V", "1a", 0.4383, 0, 0.5063], ["V", "1b", 0.5278, 0.5, 0.0552], ["V", "1b", 0.9392, 0.5, 0.5426], ["P", "1a", 0.5453, 0, 0.1873], ["P", "1a", 0.8716, 0, 0.6788], ["P", "1b", 0.0928, 0.5, 0.8735], ["P", "1b", 0.3668, 0.5, 0.3675], ["O", "1a", 0.178, 0, 0.6502], ["O", "1a", 0.2375, 0, 0.1711], ["O", "1a", 0.6307, 0, 0.3347], ["O", "1a", 0.811, 0, 0.8265], ["O", "1b", 0.1189, 0.5, 0.7213], ["O", "1b", 0.3002, 0.5, 0.2166], ["O", "1b", 0.6751, 0.5, 0.3937], ["O", "1b", 0.7877, 0.5, 0.9091], ["O", "2c", 0.2548, 0.2996, 0.9445], ["O", "2c", 0.2206, 0.2949, 0.4413], ["O", "2c", 0.6835, 0.211, 0.1122], ["O", "2c", 0.7229, 0.2058, 0.6031]], "relaxed_in": "r²SCAN+U (U = 1.7 eV on Mn and 1 eV on V)", "starting_structure": "a calculated one from the Materials Project"}, "values": {"infrared_active_lines": 69, "strongest_line_cm-1": null}, "ground_state": {"method": "r²SCAN+U", "program": "dft", "energy_above_hull_meV_per_atom": 44, "magnetic_order": "ferromagnetic"}, "notes_on_the_results": {"notes": ["In r²SCAN+U the gap is under 0.3 eV, so the crystal was relaxed again in PBEsol+U, with a U of 3.9 eV on Mn and 2.4 eV on V. These results are for that crystal, and the structure that is given is the one from which it began. The new cell is 0.5% larger, and its gap on the k-mesh is 0.24 eV. In PBEsol+U the gap is only 0.24 eV, under the 0.3 eV that we ask of an infrared spectrum. So the spectrum's numbers are only as calculated, and none but the number of lines counts as a value.", "The second strongest line, at 988 cm⁻¹, is 89% as strong as the strongest, so a small error could make them change places.", "The Born charges, as means over directions and each element's atoms, are 2.54 for Mn, 4.00 for V, 4.02 for P and −1.91 for O. A line's dipole needn't follow from the mean Born charges, since their principal values run from 2.82 to 5.84 for V, from 2.66 to 6.23 for P and from −4.89 to −0.62 for O.", "The polar mode at 13 cm⁻¹ is so soft that a small error in the forces would move it far.", "The lowest vibration at Γ, at 13 cm⁻¹, is too near zero to tell whether the crystal would distort.", "In this method a strain lowers the structure's energy, so it is mechanically unstable, and these values are for it undistorted."]}, "run_times": {"this_property": ["PBEsol+U single point, 4 runs (24 atoms, spin-polarised): from 7 s (16 k-points, light settings) to 20 s (36 k-points) on 4 vCPUs (AMD EPYC), summing to 50 s.", "PBEsol+U single point (24 atoms, 128 k-points, spin-polarised): 34 s on 16 vCPUs (Intel Xeon).", "PBEsol+U search for the lowest filling of the orbitals, 2 runs (24 atoms, 12 k-points, spin-polarised, light settings): 12 to 52 s each on 4 vCPUs (AMD EPYC).", "PBEsol+U relaxation (24 atoms, 72 k-points, spin-polarised, 8 steps): 49 s on 16 vCPUs (Intel Xeon).", "PBEsol+U single point with band energies, 2 runs (24 atoms, 128 k-points, spin-polarised): 32 s (bands at 15 k-points) and 96 s (bands at 120 k-points) on 16 vCPUs (Intel Xeon).", "PBEsol+U DFPT Γ-point phonons, permittivity and Born charges with their ground state (24 atoms, 128 k-points, further k-points of its own for the field's response, spin-polarised): 29 min on 16 vCPUs (Intel Xeon).", "PBEsol+U DFPT Γ-point phonons with their ground state (24 atoms, 504 k-points, spin-polarised): 25 min on 16 vCPUs (AMD EPYC).", "Together these used 16 vCPU-hours."]}}